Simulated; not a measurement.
{"material": "amorphous Si₉₃La₇ oxide", "nominal_atomic_percent": {"La": 2.36, "O": 66.27, "Si": 31.37}, "how_its_cells_were_made": "The learned potential PET-MAD-S 1.6 cooled 6 melts of about 100 atoms (starting temperature 4100 to 4500 K) at 91 to 99 K/ps, with its pressure corrected to DFT's, to 45% of their starting temperature, and then to 300 K in a few ps. VASP, in r²SCAN+rVV10 without spin, then relaxed each glass's atoms and volume at 0 K. Springs kept the hot anions from pairing. So fast a quench leaves more disorder than a real glass has, and the composition may really crystallise or unmix.", "cell": "Number 6 of 6. One cell's values scatter about the glass's.", "atoms_in_the_cell": {"La": 2, "O": 67, "Si": 32}, "structure": {"method": "A learned potential's quench, last relaxed in r²SCAN+rVV10 by our DFT code.", "cubic_cell_side_angstrom": 11.404, "positions_angstrom": {"La": [[7.34, 5.09, 5.73], [1.32, 8.41, 11.3]], "O": [[0.01, 6.53, 8.65], [11.01, 6.92, 11.21], [6.66, 8.41, 1.87], [8.84, 2.83, 8.29], [6.24, 0.73, 5.04], [5.01, 0.16, 9.55], [4.5, 3.5, 1.89], [4.72, 6.13, 6.01], [4.08, 8.06, 7.5], [6.42, 3.06, 3.78], [8.25, 1.31, 3.26], [6.86, 5.67, 9.73], [9.47, 0.68, 1.03], [10.75, 4.56, 5.01], [8.47, 8.84, 3.79], [10.67, 0.33, 3.42], [2.44, 1.02, 9.3], [8.82, 5.18, 7.27], [2.08, 7.45, 1.81], [7.2, 0.87, 11.01], [1.68, 1.37, 4.02], [10.43, 2.69, 2.41], [2.33, 7.04, 9.82], [8.96, 7.23, 9.69], [9.28, 0.52, 7.17], [8.18, 2.43, 5.66], [3.5, 7.41, 4.04], [7.0, 9.98, 6.46], [6.24, 7.37, 4.29], [5.11, 5.23, 3.68], [5.86, 3.6, 6.47], [10.84, 5.24, 2.47], [1.5, 4.47, 9.52], [1.46, 9.09, 3.78], [11.1, 3.79, 7.47], [10.78, 8.78, 5.35], [1.05, 10.74, 10.87], [2.66, 2.98, 11.37], [6.82, 1.38, 7.62], [0.36, 3.96, 0.46], [8.47, 7.84, 6.18], [9.66, 6.65, 4.25], [1.49, 3.68, 2.9], [4.64, 5.65, 8.56], [0.42, 2.0, 10.21], [8.18, 9.94, 0.33], [4.44, 10.13, 5.8], [6.6, 8.07, 10.75], [6.99, 7.99, 8.22], [1.66, 3.53, 5.58], [5.74, 3.28, 9.02], [9.2, 9.58, 8.01], [4.83, 4.43, 11.0], [3.25, 10.48, 8.01], [4.26, 1.6, 7.51], [5.6, 10.38, 0.38], [6.12, 9.94, 3.89], [3.77, 2.98, 4.26], [9.33, 0.03, 9.86], [0.99, 6.56, 4.16], [0.06, 11.29, 8.51], [2.34, 5.97, 7.43], [4.85, 1.66, 0.24], [1.99, 8.94, 6.29], [10.99, 2.0, 5.48], [9.91, 4.79, 9.7], [0.62, 10.98, 5.53]], "Si": [[5.51, 4.77, 9.58], [8.31, 1.79, 7.2], [7.36, 7.21, 9.62], [2.0, 7.59, 3.36], [11.0, 5.77, 3.97], [7.92, 8.91, 7.27], [5.94, 10.56, 5.37], [9.69, 4.21, 8.21], [2.17, 2.91, 4.16], [8.57, 0.04, 11.26], [4.78, 6.6, 4.46], [0.27, 0.83, 4.6], [0.86, 9.43, 5.24], [6.9, 8.63, 3.43], [10.33, 6.38, 9.9], [5.65, 0.43, 11.0], [9.87, 11.03, 8.4], [0.11, 3.85, 2.02], [7.26, 1.82, 4.43], [1.24, 3.34, 10.66], [5.62, 2.5, 7.6], [9.7, 1.26, 2.51], [3.88, 6.46, 7.41], [3.44, 9.39, 6.87], [3.75, 0.49, 8.58], [0.97, 0.49, 9.79], [4.2, 3.14, 0.35], [0.09, 3.48, 5.95], [1.55, 5.99, 8.9], [6.74, 9.21, 0.47], [9.41, 8.1, 4.89], [4.94, 3.65, 3.39]]}}, "density": {"method": "The volume that VASP's r²SCAN+rVV10 gave after the learned potential's quench.", "known_error": "It was 4% from the measured density (root mean square) in 45 oxide glasses and dense films.", "g_per_cm3": 2.52}, "thermal_conductivity": {"method": "Calculated by the harmonic theory of Allen and Feldman, in r²SCAN+rVV10 without spin, by our plane-wave PAW DFT code. That relaxed the cell's atoms again at its volume, to 0.003 eV/Å, and found its force constants by perturbation theory, at 500 eV and Γ. They were interpolated to 4×4×4 wavevectors, with the long-ranged forces of the Born charges. A mode's diffusivity sums its couplings to the others by the heat flux, and we gave that sum's delta function a Gaussian's standard deviation of 1.5 meV, which is four spacings of the lower half of the modes. The modes have Bose–Einstein statistics, and the structure is frozen at every temperature. Anharmonicity, the long free paths of sound waves, any electrons' heat and a film's interfaces are left out.", "known_error": "It usually reads low, and it failed its check on films. For about 55 bulk oxide glasses at room temperature, it gave a median 0.8 of the measured value, and 0.65 to 1.1 for eight in ten. About a quarter of those were measured as diffusivities, which we multiplied by our own heat capacities. For 19 oxide and nitride films the median was 0.8 too, but that range was 0.5 to 1.6, and it predicted the changes between one laboratory's films no better than assuming none. In–Zn and In–Ga–Zn oxides read 0.45 to 0.75, and no oxide of Hf or Zr could be checked. Other temperatures are nearly unchecked, and the cold values can be much lower still, as Si₃N₄'s was at 100 K.", "cautions": ["Some of these results are doubtful; see the notes after them."], "at_300_k_w_per_m_k": 0.976, "along_x_y_and_z_at_300_k_w_per_m_k": [0.965, 1.02, 0.938], "by_temperature_w_per_m_k": {"100 K": 0.504, "150 K": 0.687, "200 K": 0.814, "250 K": 0.906, "300 K": 0.976, "400 K": 1.07, "500 K": 1.13, "600 K": 1.17}, "notes_on_the_results": {"cautions": ["In this cell, some interpolated modes away from Γ are imaginary, and are left out."]}}, "dielectric_response": {"method": "Perturbation theory in r²SCAN+rVV10 by our DFT code, on a shifted 2×2×2 mesh, with the ions' part from the harmonic modes at Γ. One soft mode can dominate that part in a cell.", "known_error": "These weren't themselves checked against measurements. In 356 oxide cells both constants were a median 2% above those of a method in VASP, whose static constant erred by about 25% against measured oxides. That one was 1.6 to 1.8 times too high for five of nine films with much La or Zr, and only 0.4 to 0.6 of the four highest measured constants, those of Nb₂O₅, SrTa₂O₆, LaLuO₃ and a bismuth borate.", "electronic_dielectric_constant": 2.28, "static_dielectric_constant": 4.65, "mean_born_charges_e": {"La": 3.63, "O": -1.66, "Si": 3.25}}, "run_times": ["r²SCAN+rVV10 relaxation, perturbation theory with a field and Allen–Feldman sums in our DFT code (101 atoms): 539 s on 16 vCPUs (AMD EPYC)."]}